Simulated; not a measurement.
{"series": "CF3C(O)CC(CF3)O* → CC(CF3)O* + CF3CO*, on the clean faces of conductors", "what_changes": "the face", "about": "These values are gathered from the members' own records, and the series may have further members that aren't given here. A pair of members is compared in the methods that have both. The methods disagree on it if two put it in opposite orders, each by more than any stated margin, and it's otherwise too close to tell if one is within that margin. Signs are counted likewise. A percentage is null where the mean size is within the margin. Agreement between methods doesn't show that they're right.", "quantities": [{"quantity": "the reaction's energy, in eV", "methods_and_checks": ["Plane-wave PAW DFT. rev-vdW-DF2 made the structures and vibrations, from starts that learned potentials proposed, and r²SCAN+rVV10, optB88-vdW and RPBE are single points on those structures. optB88-vdW is close kin to rev-vdW-DF2, so their agreement shows little, and RPBE has no dispersion, so it binds large fragments too weakly. A star marks what is adsorbed. Each fragment is alone in its cell on a clean face, where a film that grows is crowded and rough. Energies are electronic, with no zero-point energy unless they say so. Against 9 binding energies of H, O and small molecules on Ru, Rh and Ir, derived from measurements, the mean absolute error was 0.33 eV (29% of the mean size) in rev-vdW-DF2, 0.49 (43%) in r²SCAN+rVV10, 0.33 (29%) in optB88-vdW and 0.29 (25%) in RPBE. In rev-vdW-DF2, all of them were too strong. RPBE's error is mostly that of NH₃ and two alkanes, which it binds too weakly or not at all. In rev-vdW-DF2, 7 differences between them of over 0.2 eV (0.61 on average) were 25% off, and 100% had the right sign. So rev-vdW-DF2 missed our pass mark (0.2 eV and 25%, with differences under 50% off and 85% right in sign). Trends between faces are barely tested. No measured case had a halogen, a precursor or a large ligand, or was on Mo or a compound."], "members": [{"member": "Ir(100)", "rev-vdW-DF2": -0.22, "r²SCAN+rVV10": -0.14, "optB88-vdW": -0.19, "RPBE": -0.41}, {"member": "Ir(111)", "rev-vdW-DF2": -0.19, "r²SCAN+rVV10": -0.28, "optB88-vdW": -0.11, "RPBE": -0.24}, {"member": "Rh(111)", "rev-vdW-DF2": -0.26, "r²SCAN+rVV10": -0.39, "optB88-vdW": -0.15, "RPBE": -0.13}, {"member": "Ru(0001)", "rev-vdW-DF2": -0.11, "r²SCAN+rVV10": -0.13, "optB88-vdW": -0.1, "RPBE": -0.22}], "agreement": {"margin": 0.05, "all methods but RPBE": {"on_each_member's_sign": {"agree": 4, "disagree": 0}, "on_each_pair's_order": {"agree": 0, "disagree": 1, "too_close_to_tell": 5}}, "all methods": {"on_each_member's_sign": {"agree": 4, "disagree": 0}, "on_each_pair's_order": {"agree": 0, "disagree": 4, "too_close_to_tell": 2}}, "r²SCAN+rVV10 against rev-vdW-DF2": {"on_each_member's_sign": {"agree": 4, "disagree": 0}, "on_each_pair's_order": {"agree": 3, "disagree": 0, "too_close_to_tell": 3}, "mean_difference": -0.04, "mean_absolute_difference_as_percent_of_the_mean_size": 41.0, "mean_absolute_difference_in_changes_between_members_as_percent_of_their_mean_size": 145.8}, "optB88-vdW against rev-vdW-DF2": {"on_each_member's_sign": {"agree": 4, "disagree": 0}, "on_each_pair's_order": {"agree": 1, "disagree": 0, "too_close_to_tell": 5}, "mean_difference": 0.0575, "mean_absolute_difference_as_percent_of_the_mean_size": 29.5, "mean_absolute_difference_in_changes_between_members_as_percent_of_their_mean_size": 72.9}, "RPBE against rev-vdW-DF2": {"on_each_member's_sign": {"agree": 4, "disagree": 0}, "on_each_pair's_order": {"agree": 1, "disagree": 2, "too_close_to_tell": 3}, "mean_difference": -0.055, "mean_absolute_difference_as_percent_of_the_mean_size": 61.5, "mean_absolute_difference_in_changes_between_members_as_percent_of_their_mean_size": 212.5}}}, {"quantity": "the barrier, as the rise from the reactants to the highest of them, the top and the products, in eV", "methods_and_checks": ["Plane-wave PAW DFT. rev-vdW-DF2 made the structures and vibrations, from starts that learned potentials proposed, and r²SCAN+rVV10, optB88-vdW and RPBE are single points on those structures. optB88-vdW is close kin to rev-vdW-DF2, so their agreement shows little, and RPBE has no dispersion, so it binds large fragments too weakly. A star marks what is adsorbed. Each fragment is alone in its cell on a clean face, where a film that grows is crowded and rough. Energies are electronic, with no zero-point energy unless they say so. Against 15 barriers of small molecules on Ru, Rh, Ir and NiAl, derived from measurements (three are those of functionals that match molecular beams, one of them RPBE), the mean absolute error was 0.41 eV (46% of the mean size) in rev-vdW-DF2, 0.50 (55%) in r²SCAN+rVV10, 0.35 (39%) in optB88-vdW and 0.16 (18%) in RPBE. On average rev-vdW-DF2 put the 7 from the gas 0.56 eV (77%) too low, the 5 splittings on the surface 0.29 eV (31%) too low and the 3 recombinations 0.28 eV (22%) too high. In rev-vdW-DF2, 29 differences between them of over 0.2 eV (0.87 on average) were 58% off, and 86% had the right sign. So rev-vdW-DF2 missed our pass mark (0.2 eV and 25%, with differences under 50% off and 85% right in sign). RPBE met it. Trends between faces are barely tested. No measured case had a halogen, a precursor or a large ligand, or was on Mo or a silicide."], "members": [{"member": "Ir(100)", "rev-vdW-DF2": 0.98, "r²SCAN+rVV10": 1.1, "optB88-vdW": 0.95, "RPBE": 0.9}, {"member": "Ir(111)", "rev-vdW-DF2": 0.61, "r²SCAN+rVV10": 0.56, "optB88-vdW": 0.7, "RPBE": 0.77}, {"member": "Rh(111)", "rev-vdW-DF2": 0.64, "r²SCAN+rVV10": 0.61, "optB88-vdW": 0.74, "RPBE": 0.85}, {"member": "Ru(0001)", "rev-vdW-DF2": 0.66, "r²SCAN+rVV10": 0.67, "optB88-vdW": 0.68, "RPBE": 0.64}], "agreement": {"margin": 0.05, "all methods but RPBE": {"on_each_member's_sign": {"agree": 4, "disagree": 0}, "on_each_pair's_order": {"agree": 3, "disagree": 1, "too_close_to_tell": 2}}, "all methods": {"on_each_member's_sign": {"agree": 4, "disagree": 0}, "on_each_pair's_order": {"agree": 2, "disagree": 2, "too_close_to_tell": 2}}, "r²SCAN+rVV10 against rev-vdW-DF2": {"on_each_member's_sign": {"agree": 4, "disagree": 0}, "on_each_pair's_order": {"agree": 3, "disagree": 0, "too_close_to_tell": 3}, "mean_difference": 0.0125, "mean_absolute_difference_as_percent_of_the_mean_size": 7.3, "mean_absolute_difference_in_changes_between_members_as_percent_of_their_mean_size": 48.7}, "optB88-vdW against rev-vdW-DF2": {"on_each_member's_sign": {"agree": 4, "disagree": 0}, "on_each_pair's_order": {"agree": 3, "disagree": 0, "too_close_to_tell": 3}, "mean_difference": 0.045, "mean_absolute_difference_as_percent_of_the_mean_size": 8.3, "mean_absolute_difference_in_changes_between_members_as_percent_of_their_mean_size": 40.7}, "RPBE against rev-vdW-DF2": {"on_each_member's_sign": {"agree": 4, "disagree": 0}, "on_each_pair's_order": {"agree": 2, "disagree": 0, "too_close_to_tell": 4}, "mean_difference": 0.0675, "mean_absolute_difference_as_percent_of_the_mean_size": 16.3, "mean_absolute_difference_in_changes_between_members_as_percent_of_their_mean_size": 92.9}}}]}